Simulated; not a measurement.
{"formula": "Sr3ScAs3", "space_group": "Cmce", "property": "electric field gradients and quadrupole couplings", "method": {"name": "r²SCAN+rVV10", "program": "dft", "known_error": "In our tests on 74 crystals, 83 quadrupole couplings of various elements lay typically 10% from the measured ones, and within 25% four times in five, though small ones can be far off."}, "notes": ["The gradients are for atoms at rest. Vzz is the tensor's principal value of largest size. A coupling is the size of eQVzz/h, for the isotope's tabulated quadrupole moment Q (Stone, IAEA, INDC(NDS)-0833, 2021). A site's number counts its element's sites in the structure's order.", "The remaining notes are on the crystal's structure and ground state.", "The gap in r²SCAN+rVV10 is typically 20 to 30% too narrow, by our tests."], "caution": "Some of these results are doubtful; see the notes after them.", "structure": {"cell": {"a": 19.41, "b": 6.87, "c": 12.73}, "sites": [["Sr", "8f", 0, 0.1587, 0.1563], ["Sr", "16g", 0.1796, 0.1734, 0.8658], ["Sc", "8d", 0.4129, 0, 0], ["As", "8f", 0, 0.222, 0.3973], ["As", "16g", 0.1606, 0.2167, 0.6219]], "relaxed_in": "r²SCAN+rVV10", "starting_structure": "a calculated one from the Alexandria database"}, "values": {"sites": {"Sr1": {"Vzz_1e21_V_per_m2": 3.34, "asymmetry": 0.09, "isotope": "87Sr", "quadrupole_coupling_size_MHz": 24.6, "highest_NQR_line_MHz": 4.1}, "Sr2": {"Vzz_1e21_V_per_m2": 2.83, "asymmetry": 0.86, "isotope": "87Sr", "quadrupole_coupling_size_MHz": 20.9, "highest_NQR_line_MHz": 3.26}, "Sc": {"Vzz_1e21_V_per_m2": 2.75, "asymmetry": 0.19, "isotope": "45Sc", "quadrupole_coupling_size_MHz": 14.6, "highest_NQR_line_MHz": 3.12}, "As1": {"Vzz_1e21_V_per_m2": -4.51, "asymmetry": 0.89, "Vzz_axis": "at 41° to its shortest bond (to Sc)", "isotope": "75As", "quadrupole_coupling_size_MHz": 33.9, "highest_NQR_line_MHz": 19.1}, "As2": {"Vzz_1e21_V_per_m2": -6.58, "asymmetry": 0.61, "Vzz_axis": "towards a neighbouring Sc", "isotope": "75As", "quadrupole_coupling_size_MHz": 49.5, "highest_NQR_line_MHz": 26.2}}}, "ground_state": {"method": "r²SCAN+rVV10", "program": "dft", "energy_above_hull_meV_per_atom": 47, "magnetic_order": "none"}, "notes_on_the_results": {"notes": ["By Löwdin's projections, As1's p orbital along the axis of Vzz holds 1.39 electrons, and the two across it 1.38 each on average; As2's p orbital along the axis of Vzz holds 1.39 electrons, and the two across it 1.38 each on average. These counts move charge from anions to cations, so they compare only between sites with like neighbours, and to about 0.03 electron. In our tests an imbalance of under 0.2 electron followed the gradient poorly.", "Where the asymmetry is near 1, Vzz's sign and axis say little.", "The remaining notes are on the crystal's structure and ground state.", "The crystal lies 47 meV per atom above another structure of this formula, one built by analogy with a form of Sr₃InP₃, in space group Pnma."]}, "run_times": {"this_property": ["r²SCAN+rVV10 single point with electric field gradients (28 atoms, 48 k-points): 19 s on 16 vCPUs (AMD EPYC).", "r²SCAN+rVV10 single point (28 atoms, 48 k-points): 31 s on 16 vCPUs (AMD EPYC).", "Together these used 13 vCPU-minutes."]}}